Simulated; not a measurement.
{"formula": "Sc2Mg2Ti", "space_group": "I4/mmm", "property": "magnetic moments under pressure", "method": {"name": "r²SCAN, from cells of slightly less and more volume with the shape and atoms relaxed, at 0 K", "program": "dft", "known_error": "In our tests of r²SCAN on three strongly magnetic metals, the net moment's fall with pressure was within 12% of the measured one in two of them, but three times too small in YFe₂, and in 29 crystals whose d ln m/d ln V was 1 or more, another meta-GGA found no magnetic order in half, and typically differed by a factor of two in the rest."}, "caution": "The crystal's structure or ground state is in some doubt; see the notes after the results.", "values": {"log_moment_slope_with_log_volume": 1.27, "hydrostatic_bulk_modulus_GPa": 53.5}, "structure": {"cell": {"a": 3.224, "c": 21.493}, "sites": [["Sc", "4e", 0, 0, 0.407], ["Mg", "4e", 0, 0, 0.2008], ["Ti", "2a", 0, 0, 0]], "relaxed_in": "r²SCAN", "starting_structure": "a calculated one from the Alexandria database"}, "ground_state": {"method": "r²SCAN", "program": "dft", "energy_above_hull_meV_per_atom": 14, "magnetic_order": "antiferromagnetic"}, "notes_on_the_results": {"notes": ["With 2% less and more volume (steps of 0.02 in ln V), and the shape and atoms relaxed, in the same magnetic order, the pressure changes by +1.11 and −1.03 GPa, which is a bulk modulus of 53.5 GPa. Each 1% of volume changes a by 0.35% and c by 0.29%.", "The integral of the spin density's size, which is 0.36 μB per atom, changes by −2.54% when squeezed and by +2.55% when stretched, so d ln m/d ln V is 1.27.", "The remaining notes are on the crystal's structure and ground state.", "Only some starts reach its moments, and DFT often gives such a metal moments that the real one lacks, so this one's may not be real."]}, "run_times": {"this_property": ["r²SCAN relaxation in a fixed cell, 8 runs (10 atoms, 432 k-points, spin-polarised): from 20 s (4 steps) to 45 s (3 steps) on 16 vCPUs, summing to 4.5 min."]}}